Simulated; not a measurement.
{"formula": "MgIn2Te4", "space_group": "I-4", "property": "lattice thermal conductivity", "of": {"temperature_K": 300}, "method": {"name": "the phonons' Boltzmann equation with three-phonon, four-phonon and isotope scattering, and wave-like tunnelling between branches, on forces from r²SCAN+rVV10", "program": "The DFT code, phono3py 4.13 and FourPhonon 1.3, with our own scripts for the force constants", "known_error": "In our test of r²SCAN near 300 K on 44 crystals that are bonded in three dimensions, it lay typically 13% above single crystals' measured values and 50% above polycrystals', and one in ten was off by a factor of 2."}, "notes": ["The crystal is taken as perfectly ordered, and any mixing of its elements on one kind of site, as in a solid solution, would usually lower the conductivity, and greatly if their masses differ widely.", "The conductivity is a mean over directions, for the perfect lattice as it is at 0 K, whether or not that survives to this temperature.", "The force constants were fitted to the forces in 206 randomly displaced supercells, with Born charges found by perturbation theory with r²SCAN.", "The strongest bonds set the cubic forces' share, which says little of a loosely held atom.", "The carriers' medians are weighted by the heat that each mode carries, and that of the free path needn't be the product of the other two. These medians follow whichever modes still carry the heat, so more scattering can raise them.", "Branches are counted from the lowest at each wavevector.", "The phonons' mesh has 1,694 wavevectors, and a listed mode's share of the heat is that of all its equivalent wavevectors together. The modes nearest Γ also stand for the longer waves that the mesh misses, so their shares, and those of the lowest frequencies, depend on the mesh.", "Tunnelling between branches is in the conductivity, and is left out of the shares of the heat and of the medians.", "The grains' walls are taken to scatter every phonon. The values by axis within one grain include tunnelling.", "An element's sites are numbered in the order in which the structure lists them.", "Wavevectors q are in the reciprocal axes of the conventional cell.", "The values leave out spin–orbit coupling.", "The remaining notes are on the crystal's structure and ground state.", "The gap in r²SCAN+rVV10 is typically 20 to 30% too narrow, by our tests.", "With spin–orbit coupling a gap in r²SCAN+rVV10 is usually too narrow, so it needn't be nearer the real one than the gap without."], "values": {"conductivity_W_per_m_K": 2.8, "conductivity_by_axis_W_per_m_K": {"a": 2.6, "b": 2.6, "c": 3.2}, "isotopically_pure_conductivity_W_per_m_K": 2.8, "conductivity_in_100_nm_grains_W_per_m_K": 1.7, "conductivity_by_axis_within_one_100_nm_grain_W_per_m_K": {"a": 1.6, "b": 1.6, "c": 1.9}, "frequency_below_which_heat_is_carried_in_100_nm_grains_cm-1": {"50%": 32, "90%": 60}, "percent_of_heat_by_the_lowest_three_branches_in_100_nm_grains": 77, "lattice_thermal_diffusivity_mm2_per_s": 2.5, "isochoric_heat_capacity_MJ_per_m3_K": 1.13, "heat_carriers": {"median_free_path_nm": 62, "median_speed_km_per_s": 1.5, "median_lifetime_ps": 38, "percent_of_heat_capacity_that_carries_half_the_heat": 1.5}, "frequency_below_which_heat_is_carried_cm-1": {"50%": 27, "90%": 53}, "percent_of_heat_by_frequency_cm-1": {"0 to 10": 8, "10 to 20": 24, "20 to 30": 28, "30 to 40": 21, "40 to 50": 7, "50 to 60": 5, "60 to 70": 3, "over 70": 3}, "percent_of_heat_by_branch": {"1": 33, "2": 30, "3": 22, "4": 3, "5": 2, "6": 3, "7 to 21": 7}, "modes_that_carry_the_most_heat": [{"branch": 3, "at": "q = (1/11, 0, 1/7)", "equivalent_wavevectors": 8, "frequency_cm-1": 19, "speed_km_per_s": 3.0, "lifetime_ps": 64, "percent_of_heat": 2.5}, {"branch": 3, "at": "q = (1/11, 0, 0)", "equivalent_wavevectors": 4, "frequency_cm-1": 13, "speed_km_per_s": 2.6, "lifetime_ps": 110, "percent_of_heat": 2.1}, {"branch": 1, "at": "q = (1/11, 0, 0)", "equivalent_wavevectors": 4, "frequency_cm-1": 9, "speed_km_per_s": 1.8, "lifetime_ps": 200, "percent_of_heat": 2.0}, {"branch": 2, "at": "q = (1/11, 0, 1/7)", "equivalent_wavevectors": 8, "frequency_cm-1": 13, "speed_km_per_s": 2.0, "lifetime_ps": 110, "percent_of_heat": 2.0}, {"branch": 1, "at": "q = (1/11, 0, 1/7)", "equivalent_wavevectors": 8, "frequency_cm-1": 8, "speed_km_per_s": 1.3, "lifetime_ps": 230, "percent_of_heat": 1.9}, {"branch": 2, "at": "q = (1/11, 0, 0)", "equivalent_wavevectors": 4, "frequency_cm-1": 9, "speed_km_per_s": 1.9, "lifetime_ps": 180, "percent_of_heat": 1.9}, {"branch": 2, "at": "q = (1/11, 1/11, 1/7)", "equivalent_wavevectors": 8, "frequency_cm-1": 12, "speed_km_per_s": 1.7, "lifetime_ps": 130, "percent_of_heat": 1.6}, {"branch": 3, "at": "q = (0, 0, 1/7)", "equivalent_wavevectors": 2, "frequency_cm-1": 11, "speed_km_per_s": 2.8, "lifetime_ps": 180, "percent_of_heat": 1.5}], "heat_capacity_weighted_anharmonic_linewidth_percent_of_frequency": 1.1, "cubic_forces_at_classical_thermal_displacements_percent_of_harmonic": 20, "four_phonon_percent_of_heat_carrying_phonons_scattering": 11, "tunnelling_percent_of_conductivity": 1}, "structure": {"cell": {"a": 6.28, "c": 12.486}, "sites": [["Mg", "2a", 0, 0, 0], ["In", "2b", 0, 0, 0.5], ["In", "2c", 0, 0.5, 0.25], ["Te", "8g", 0.2273, 0.273, 0.6359]], "relaxed_in": "r²SCAN+rVV10", "starting_structure": "a calculated one from the Materials Project"}, "ground_state": {"method": "r²SCAN+rVV10", "program": "dft", "energy_above_hull_meV_per_atom": 0, "magnetic_order": "none"}, "notes_on_the_results": {"notes": ["The conductivity would be 13% higher without four-phonon scattering, and 1% lower in the relaxation-time approximation.", "Our own correction for the longest sound waves, which phono3py's mesh samples poorly, gives 9% of the conductivity.", "By the fitted force constants, the lowest optical mode at Γ is 50 cm⁻¹, moving the atoms mostly perpendicular to c, with 64% of its kinetic energy on Te and 33% on In (18% on In1 and 15% on In2); and the lowest mode of the waves that double the cell, at q = (1/2, 1/2, 0), is 25 cm⁻¹, with 61% of its kinetic energy on Te and 36% on In (23% on In2 and 13% on In1). Under 40 cm⁻¹ the fit can be off by tens of cm⁻¹, and can hide a weak instability. A mode can be low because its atoms are heavy, so these shares needn't show which atom is held most loosely.", "A separate calculation of its harmonic spectrum, by frozen waves, found no imaginary mode at its own wavevectors."]}, "run_times": {"this_property": ["Drawing of randomly displaced supercells: 1 s on 4 vCPUs (AMD EPYC).", "r²SCAN+rVV10 single point, 156 runs: from 7 s (28 atoms, 2×2×2 k-mesh) to 27 s (35 atoms, 16 k-points) on 16 vCPUs, summing to 33 min.", "r²SCAN+rVV10 single point, 54 runs (21 atoms): from 20 s (9 k-points) to 31 s (12 k-points) on 4 vCPUs, summing to 23 min.", "r²SCAN DFPT permittivity and Born charges with their ground state (7 atoms, 75 k-points, 7×7×7 k-mesh for the density and further k-points of its own for the field's response): 1.9 min on 4 vCPUs (AMD EPYC 9R45).", "phono3py and FourPhonon, phonon Boltzmann transport with three-phonon scattering and randomly sampled four-phonon processes, after a fit of force constants to given forces (7 atoms, 1,694 three-phonon q-points): 4.2 min on 16 vCPUs (Intel Xeon).", "Together these used 12 vCPU-hours."]}}